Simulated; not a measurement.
{"formula": "Na3NbO4", "space_group": "C2/m", "property": "elastic stiffness", "method": {"name": "r²SCAN, from the stresses under strains of about 1% with the atoms relaxed, at 0 K", "program": "dft", "known_error": "In our tests of r²SCAN on semiconductors and insulators without moments, the bulk modulus was typically 6% from the measured one (167 crystals), and the shear modulus 4%, mostly too high (57)."}, "notes": ["The constants are the independent ones, in Voigt's notation, with x along a and y in the plane of a and b.", "The first three moduli are a polycrystal's, as Hill's means of Reuss's and Voigt's bounds, and they give the sound speeds and the Debye temperature. The hydrostatic bulk modulus is a single crystal's, in the limit of zero pressure. The minimum conductivity is Cahill's estimate of what vibrations alone would carry in the same solid fully disordered, at high temperature, and isn't the crystal's.", "An elastically stable crystal can still have unstable vibrations.", "The remaining notes are on the crystal's structure and ground state.", "In a wide-gap oxide of Ti, V, Nb, Ta, Mo or W, the gap in r²SCAN is typically 0 to 15% below the measured edge of absorption, by our tests."], "values": {"bulk_modulus_GPa": 75.0, "shear_modulus_GPa": 49.8, "young_modulus_GPa": 122, "poisson_ratio": 0.23, "elastically_stable": true, "elastic_constants_GPa": {"C11": 161, "C12": 49.4, "C13": 30.4, "C22": 151, "C23": 25.8, "C33": 153, "C44": 38.2, "C55": 41.0, "C66": 58.7, "C15": 12.2, "C25": -8.4, "C35": 2.9, "C46": -4.8}, "density_g_per_cm3": 3.87, "hydrostatic_bulk_modulus_GPa": 74.8, "bulk_modulus_bounds_GPa": [74.8, 75.2], "shear_modulus_bounds_GPa": [48.0, 51.6], "universal_anisotropy_index": 0.38, "bulk_over_shear_modulus": 1.51, "young_moduli_along_x_y_z_GPa": [137, 131, 146], "linear_compressibilities_along_x_y_z_per_TPa": [3.95, 4.43, 5.0], "longitudinal_sound_speed_km_per_s": 6.04, "transverse_sound_speed_km_per_s": 3.59, "mean_sound_speed_km_per_s": 3.97, "debye_temperature_K": 515, "minimum_lattice_thermal_conductivity_W_per_m_K": 1.4}, "measured": ["Measured: density 3.84 g/cm³ (monoclinic).", "Measured: density 3.84 g/cm³ (form A, monoclinic, X-ray density, Z = 8, X-ray powder diffraction)."], "structure": {"cell": {"a": 11.077, "b": 12.959, "c": 5.717, "beta": 109.3}, "sites": [["Na", "2a", 0, 0, 0], ["Na", "2b", 0, 0.5, 0], ["Na", "4f", 0.25, 0.25, 0.5], ["Na", "4g", 0, 0.2408, 0], ["Na", "4h", 0, 0.124, 0.5], ["Na", "8j", 0.2456, 0.3734, 0.0203], ["Nb", "4h", 0, 0.3662, 0.5], ["Nb", "4i", 0.2388, 0, 0.47], ["O", "4i", 0.1546, 0, 0.7074], ["O", "4i", 0.3872, 0, 0.3016], ["O", "8j", 0.1042, 0.271, 0.7258], ["O", "8j", 0.1202, 0.3881, 0.3092], ["O", "8j", 0.1455, 0.1082, 0.2682]], "relaxed_in": "r²SCAN", "starting_structure": "a measured one from the Crystallography Open Database"}, "ground_state": {"method": "r²SCAN", "program": "dft", "energy_above_hull_meV_per_atom": 0, "magnetic_order": "none"}, "run_times": {"this_property": ["r²SCAN relaxation in a fixed cell for the elastic constants, 9 runs (32 atoms, 60 k-points): from 12 s (1 step) to 99 s (6 steps) on 16 vCPUs, summing to 5.3 min."]}}